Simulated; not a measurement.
{"formula": "MnCuAuGa", "space_group": "F-43m", "property": "Mössbauer parameters", "of": {"nucleus": "197Au"}, "method": {"name": "r²SCAN", "program": "dft", "known_error": "In our tests on ten salts, and no alloy, its splittings missed the measured ones by 0.4 mm/s on average, and by as much where they were small."}, "notes": ["The parameters are for atoms at rest. They are calculated with harder PAW data than usual. Velocities are for the γ ray of 77.3 keV.", "The hyperfine field rests on the calculated magnetic order, leaves out its orbital and dipolar parts, which can be as large, and isn't given as a value. It has hardly been tested at this nucleus, and may be several times off.", "The line was fitted to shifts from −1.47 to +2.45 mm/s, so one outside that range may be further off.", "The values leave out spin–orbit coupling.", "The remaining notes are on the crystal's structure and ground state.", "r²SCAN can give a metal moments that are too large, or that the real one lacks, and can choose the wrong order."], "structure": {"cell": {"a": 6.184}, "sites": [["Mn", "4a", 0, 0, 0], ["Cu", "4c", 0.25, 0.25, 0.25], ["Au", "4d", 0.75, 0.75, 0.75], ["Ga", "4b", 0.5, 0.5, 0.5]], "relaxed_in": "r²SCAN", "starting_structure": "a calculated one from the Open Quantum Materials Database"}, "values": {"sites": {"Au": {"isomer_shift_mm_per_s": null, "quadrupole_splitting_mm_per_s": 0, "contact_hyperfine_field_T": null}}}, "ground_state": {"method": "r²SCAN", "program": "dft", "energy_above_hull_meV_per_atom": 77, "magnetic_order": "ferromagnetic"}, "notes_on_the_results": {"notes": ["At Au the isomer shift comes out as +3.38 mm/s.", "At Au the calculation gives a contact hyperfine field of −166.6 T, counted as positive along the crystal's net spin moment.", "By Löwdin's projections, Au's d orbitals hold 9.61 electrons. These counts move charge from anions to cations, so they compare only between sites with like neighbours, and to about 0.03 electron.", "The isomer shift is against a source in Pt, from the density at the nucleus by a straight line that is fitted to the measured shifts of 12 sites. It misses those by nearly a fifth of their range, so the shift isn't given as a value."]}, "run_times": {"this_property": ["r²SCAN single point with electric field gradients (4 atoms, 26×26×26 k-mesh, spin-polarised, 800 eV cutoff): 1.8 min on 16 vCPUs (AMD EPYC).", "r²SCAN single point with electric field gradients (4 atoms, 19×19×19 k-mesh, spin-polarised, 800 eV cutoff): 2.6 min on 4 vCPUs (Intel Xeon).", "r²SCAN single point (4 atoms, 16×16×16 k-mesh, spin-polarised): 68 s on 4 vCPUs (Intel Xeon).", "Together these used 43 vCPU-minutes."]}}